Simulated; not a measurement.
{"formula": "TlMnSbCl6", "space_group": "P312", "property": "electric field gradients and quadrupole couplings", "method": {"name": "r²SCAN+U+rVV10 (U = 1.7 eV on Mn)", "program": "dft", "known_error": "In our tests on 74 crystals, none a known magnet or with a U, 83 quadrupole couplings lay typically 10% from the measured ones, but small ones can be far off, and in four salts with nearly degenerate d orbitals Fe's Mössbauer splittings were mostly 1.6 to 3 times too large."}, "notes": ["The gradients are for atoms at rest. Vzz is the tensor's principal value of largest size. A coupling is the size of eQVzz/h, for the isotope's tabulated quadrupole moment Q (Stone, IAEA, INDC(NDS)-0833, 2021).", "Spin–orbit coupling is left out, which can move the gradients at and beside Tl and Sb. In our tests it moved some heavy elements' by next to nothing, and Bi's in Bi₂Se₃ by over half.", "We haven't compared a gradient at Tl with measurement, so the known error doesn't cover it.", "The gradients are those of the magnetic state, whose order, uneven filling of the orbitals or slight distortion can give a site a gradient or an asymmetry that the structure's symmetry forbids. Where it makes a site's atoms differ, the largest is given. An NQR line leaves out the hyperfine field of that order, which would split it.", "The remaining notes are on the crystal's structure and ground state.", "In our tests on five chlorides and bromides, the gap in r²SCAN with a U was up to 1.5 eV too narrow.", "With spin–orbit coupling a gap in r²SCAN+U+rVV10 is usually too narrow, so it needn't be nearer the real one than the gap without.", "r²SCAN+U+rVV10 can choose the wrong magnetic order, or give one to a crystal that really has none."], "caution": "Some of these results are doubtful; see the notes after them.", "structure": {"cell": {"a": 6.774, "c": 6.724}, "sites": [["Tl", "1a", 0, 0, 0], ["Mn", "1d", "1/3", "2/3", 0.5], ["Sb", "1f", "2/3", "1/3", 0.5], ["Cl", "6l", 0.0131, 0.3805, 0.7218]], "relaxed_in": "r²SCAN+U+rVV10 (U = 1.7 eV on Mn)", "starting_structure": "a calculated one from the Alexandria database"}, "values": {"sites": {"Tl": {"Vzz_1e21_V_per_m2": -1.88, "asymmetry": 0.0}, "Mn": {"Vzz_1e21_V_per_m2": -0.195, "asymmetry": 0.0, "isotope": "55Mn", "quadrupole_coupling_size_MHz": 1.56, "highest_NQR_line_MHz": 0.467}, "Sb": {"Vzz_1e21_V_per_m2": 0.56, "asymmetry": 0.02, "isotope": "121Sb", "quadrupole_coupling_size_MHz": 7.41, "highest_NQR_line_MHz": 2.22}, "Cl": {"Vzz_1e21_V_per_m2": -8.45, "asymmetry": 0.91, "Vzz_axis": "at 86° to its shortest bond (to Mn)", "isotope": "35Cl", "quadrupole_coupling_size_MHz": 16.7, "highest_NQR_line_MHz": 9.44}}}, "ground_state": {"method": "r²SCAN+U+rVV10", "program": "dft", "energy_above_hull_meV_per_atom": 52, "magnetic_order": "antiferromagnetic"}, "notes_on_the_results": {"notes": ["By Löwdin's projections, Cl's p orbital along the axis of Vzz holds 1.94 electrons, and the two across it 1.78 each on average. These counts move charge from anions to cations, so they compare only between sites with like neighbours, and to about 0.03 electron. In our tests an imbalance of under 0.2 electron followed the gradient poorly.", "Where the asymmetry is near 1, Vzz's sign and axis say little."]}, "run_times": {"this_property": ["r²SCAN+U+rVV10 single point with electric field gradients (18 atoms, 96 k-points, spin-polarised): 28 s on 16 vCPUs (AMD EPYC).", "r²SCAN+U+rVV10 single point (18 atoms, 96 k-points, spin-polarised): 87 s on 16 vCPUs (Intel Xeon).", "Together these used 31 vCPU-minutes."]}}